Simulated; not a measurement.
{"formula": "La3MgPd8", "space_group": "R3m", "property": "relaxed structure and formation energy", "method": {"name": "r²SCAN", "program": "dft", "known_error": "On alloys and other crystals with few anions or none in our tests, it missed measured formation enthalpies by 0.05 eV per atom and volumes by 1.5% on average. Its competing phases and elements may have used any of our builds. Put on one zero, their energies agreed within 0.13 meV per atom in nine of ten, but about one magnetic run in fifty ended in another state."}, "notes": ["The hull is built from a list of measured and predicted phases of these elements, in the same method. Most of those were relaxed by a learned potential and then loosely by DFT, which in a few left the potential's cell as it was.", "In our tests the cohesive energies of 22 transition metals missed by 0.4 eV per atom on average, and a compound carries its elements' errors in proportion.", "The states at the Fermi level are averaged over about 0.1 eV.", "A label such as La1 counts that element's sites, in the structure's order.", "The formation energy is relative to double hcp La, hcp Mg and fcc Pd (ferromagnetic in r²SCAN, unlike the real metal; the moments lower that metal by about 10 meV per Pd atom).", "Our list of phases has no other structure of this formula, so none was compared."], "structure": {"cell": {"a": 5.47, "c": 26.887}, "sites": [["Mg", "3a", 0, 0, 0], ["La", "3a", 0, 0, 0.1238], ["La", "3a", 0, 0, 0.5098], ["La", "3a", 0, 0, 0.6383], ["Pd", "3a", 0, 0, 0.3207], ["Pd", "3a", 0, 0, 0.8202], ["Pd", "9b", 0.1659, 0.8341, 0.4028], ["Pd", "9b", 0.1661, 0.8339, 0.9044]], "relaxed_in": "r²SCAN", "before_relaxation": {"source": "a guess, made by putting other elements into a known structure and scaling its cell", "space_group": "R3m", "cell": {"a": 5.494, "c": 26.985}, "sites": [["Mg", "3a", 0, 0, 0], ["La", "3a", 0, 0, 0.1236], ["La", "3a", 0, 0, 0.5024], ["La", "3a", 0, 0, 0.6289], ["Pd", "3a", 0, 0, 0.3141], ["Pd", "3a", 0, 0, 0.8138], ["Pd", "9b", 0.1661, 0.8339, 0.3969], ["Pd", "9b", 0.1666, 0.8334, 0.8973]]}}, "values": {"formation_energy_eV_per_atom": -0.77, "energy_above_hull_meV_per_atom": 53, "cohesive_energy_eV_per_atom": 4.63, "band_gap_eV": 0.0, "states_at_fermi_level_per_eV_per_atom": 0.37, "unenhanced_sommerfeld_coefficient_mJ_per_K2_per_mol_of_atoms": 0.87, "density_g_per_cm3": 9.24, "volume_Å3_per_atom": 19.35, "magnetic_order": "none", "dimensions_of_bonding": 3, "is_polar": true, "nearest_neighbours_Å": {"Pd–Pd": 2.71, "Mg–Pd": 3.01, "La–Pd": 3.07}, "neighbours": {"Mg": "12 Pd (3 at 3.01, 3 at 3.18 and 6 at 3.31 Å) and 4 La (3 at 3.25 and 1 at 3.33 Å)", "La1": "12 Pd (6 at 3.10, 3 at 3.26 and 3 at 3.45 Å), 1 Mg at 3.33 Å and 3 La at 3.46 Å", "La2": "12 Pd (6 at 3.19, 3 at 3.22 and 3 at 3.28 Å) and 4 La (1 at 3.45 and 3 at 3.46 Å)", "La3": "12 Pd (3 at 3.07, 3 at 3.19 and 6 at 3.28 Å), 3 Mg at 3.25 Å and 1 La at 3.45 Å", "Pd1": "6 Pd (3 at 2.71 and 3 at 2.74 Å), 3 Mg at 3.18 Å and 3 La at 3.19 Å [icosahedron]", "Pd2": "6 Pd at 2.76 Å and 6 La (3 at 3.22 and 3 at 3.26 Å) [icosahedron]", "Pd3": "6 Pd at 2.71 to 2.76 Å, 4 La (1 at 3.07, 2 at 3.10 and 1 at 3.28 Å) and 2 Mg at 3.31 Å [icosahedron]", "Pd4": "6 Pd (2 at 2.73, 3 at 2.74 and 1 at 2.76 Å), 1 Mg at 3.01 Å and 5 La (2 at 3.19, 2 at 3.28 and 1 at 3.45 Å) [icosahedron]"}, "lowest_mixture_of_other_formulas": [{"formula": "LaPd3", "space_group": "Pm-3m", "share_of_atoms": 0.5, "formation_energy_eV_per_atom": -0.82, "structure_is_from": "the Materials Project"}, {"formula": "La3Pd5", "space_group": "Fdd2", "share_of_atoms": 0.333, "formation_energy_eV_per_atom": -0.879, "structure_is_by_analogy": true}, {"formula": "MgPd", "space_group": "Pm-3m", "share_of_atoms": 0.167, "formation_energy_eV_per_atom": -0.717, "structure_is_from": "the Materials Project"}], "energy_above_that_mixture_meV_per_atom": 53}, "notes_on_the_results": {"notes": ["DFT reaches this structure both by itself and after a learned potential has taken the relaxation's first steps. No distortion of lower symmetry was looked for, except any that an order of spins or orbitals brings, so the crystal may be unstable against one.", "No lower state came from starting with parallel or opposed spins."]}, "run_times": {"relaxation_and_ground_state": ["The learned potential PET-MAD, first guess at the structure, which DFT may not use (12 atoms): 16 s on 4 vCPUs (AMD EPYC).", "r²SCAN single point, 10 runs (12 atoms): from 10 s (196 k-points, light settings) to 52 s (196 k-points, spin-polarised, light settings) on 4 vCPUs, summing to 6.1 min.", "r²SCAN single point, 2 runs (24 atoms, 98 k-points, spin-polarised, light settings): 17 to 20 s each on 16 vCPUs.", "r²SCAN relaxation (12 atoms, 196 k-points, 5 steps): 11 s on 16 vCPUs (AMD EPYC).", "r²SCAN relaxation (12 atoms, 64 k-points, 5 steps): 26 s on 4 vCPUs (Intel Xeon).", "r²SCAN single point with band energies (12 atoms, 196 k-points, bands at 98 k-points): 22 s on 16 vCPUs (Intel Xeon).", "Together these used 46 vCPU-minutes."]}}